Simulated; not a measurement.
{"formula": "NpSe2Br2", "space_group": "C2/m", "property": "refractive index and optical absorption", "method": {"name": "r²SCAN+rVV10 by independent particles, moved to HSE06's gap, without excitons, local fields, phonons or spin–orbit coupling", "program": "dft", "known_error": "We have no test on magnets, and in our tests on 54 other crystals with direct gaps over 1.2 eV, it missed the refractive index measured below the gap by 3% on average."}, "notes": ["Spin–orbit coupling, which is left out, splits a partly filled f shell, and may change the gap and this spectrum markedly.", "The onsets share the error of HSE06's gap. We have no test on such magnets, and in our tests on four magnetic dioxides of actinides HSE06 missed the measured gap by 0.3 eV on average.", "The remaining notes are on the crystal's structure and ground state.", "A partly filled 5f shell has several states in r²SCAN, and a calculation can end in one that is up to 0.1 eV per atom above the lowest, with another gap and another ranking of the magnetic orders.", "The ground state's moments on neptunium are the spins alone, without the orbital moments that spin–orbit coupling brings. The real moments on neptunium, and their order, may be quite different, or they may vanish.", "r²SCAN puts the filled 5f levels of neptunium too high and the empty ones too low, so the real gap may be much wider than r²SCAN's, as it was by 1.5 to 2 eV in our tests of three dioxides.", "r²SCAN+rVV10 can choose the wrong magnetic order, or give one to a crystal that really has none."], "caution": "Some of these results are doubtful; see the notes after them.", "structure": {"cell": {"a": 7.013, "b": 13.457, "c": 7.066, "beta": 112.85}, "sites": [["Np", "4g", 0, 0.1462, 0], ["Se", "4i", 0.1321, 0, 0.332], ["Se", "4i", 0.3347, 0, 0.1395], ["Br", "8j", 0.2676, 0.2977, 0.2492]], "relaxed_in": "r²SCAN+rVV10", "starting_structure": "a calculated one from the Alexandria database"}, "values": {"refractive_index_at_long_wavelengths": 2.45, "electronic_permittivity": 6.0, "refractive_index_at_589_nm": 2.35, "refractive_index_at_589_nm_by_polarisation": {"at 13° from b": 2.15, "at 47° from c": 2.19, "at 28° from a": 2.68}, "birefringence_at_long_wavelengths": 0.137, "birefringence_at_589_nm": 0.53, "abbe_number": null, "onset_of_direct_absorption_at_1_per_μm_eV": 1.57, "onset_above_band_gap_eV": 0.04, "onset_of_direct_absorption_at_10_per_μm_eV": 1.68, "direct_absorption_at_589_nm_per_μm": 8.0, "efficiency_of_an_ideal_solar_cell_0.5_μm_thick_by_direct_absorption_percent": 30.1}, "ground_state": {"method": "r²SCAN+rVV10", "program": "dft", "energy_above_hull_meV_per_atom": 49, "magnetic_order": "antiferromagnetic"}, "notes_on_the_results": {"notes": ["Every transition is moved up by 0.74 eV, which makes the least direct gap 1.57 eV, as in HSE06. The band gap in HSE06 is 1.53 eV, and without phonons nothing is absorbed between the two.", "The transition across r²SCAN+rVV10's least direct gap is weak: its Kane energy 2|p|²/m is 0.06 eV, as a mean over polarisations. No transition at that point up to 3.0 eV higher has a mean Kane energy of 1 eV.", "Some polarisation reaches 1 per μm at 1.57 eV, and at 1.74 eV all of them do, a spread of 0.18 eV. The first polarisation lies at 27° from b and the last at 32° from a, 90° apart.", "Up to 9 eV, the mean ε₂, smoothed by 0.1 eV, has peaks of 3.4 at 1.8 eV, 3.1 at 2.8 eV, 3.1 at 3.4 eV and 5.7 at 6.5 eV.", "Light of 589 nm lies above the direct gap, so the index there is the real part of a complex one, which we haven't tested and which can change fast with the wavelength. The mean index rises by 0.3097 from 656 to 486 nm, for an Abbe number of 4.4, which doesn't count, since the crystal absorbs at or near those wavelengths.", "Sunlight (AM1.5G) offers 28.0 mA/cm² above the band gap of 1.53 eV, of which a film 500 nm thick on a mirror, with no reflection at its front, absorbs 26.5. With only the radiative loss of a perfect absorber with that gap, a film's efficiency would be 30.1%.", "In a magnet one shift for all transitions is crude, and those within an ion's own shell, which colour many such crystals, are missing. Its magnetic order, with its orbitals, has less symmetry than the given structure, and so adds to any difference between polarisations. Domains, or warmth, would average that part out. Local fields would lower the index and the absorption most for light polarised perpendicular to its layers. In our tests on four layered semiconductors, that index less the one within the layers was 0.2 to 0.6 too high, so a large birefringence may be half the real one, and a small one many times too small or of the wrong sign. With Np, spin–orbit coupling could lower the edge by anything from almost nothing to about 1.2 eV, and no value from this spectrum is corrected for that. If p, d or f levels of Np form a band edge, spin–orbit coupling mixes them, which can brighten a weak or forbidden transition, though not one that parity forbids, and can shrink the spread between polarisations. r²SCAN+rVV10 misplaces the f levels of Np, so the transitions from or to them are unreliable.", "The remaining notes are on the crystal's structure and ground state.", "The crystal's relaxation moved far from the starting structure.", "In its magnetic order, a distortion shifts atoms by up to 0.04 Å, which is averaged out in the structure that is given."]}, "run_times": {"this_property": ["HSE06 single point with band energies, 2 runs (20 atoms, 18 k-points, bands at 8 k-points, spin-polarised): 34 min each on 32 vCPUs (Intel Xeon).", "PBEsol+U single point, 2 runs (20 atoms, 4 k-points, spin-polarised): 37 s to 7.0 min each on 4 vCPUs (Intel Xeon).", "PBEsol+U search for the lowest filling of the orbitals (20 atoms, 4 k-points, spin-polarised, light settings): 7.8 min on 4 vCPUs (Intel Xeon).", "r²SCAN+rVV10 single point with independent-particle optics, 2 runs (20 atoms, 84 k-points, spin-polarised): 11 min (1 k-point for the optics, 80 empty bands) and 83 min (155 empty bands, k·p interpolation between the k-points) on 16 vCPUs (Intel Xeon).", "Together these used 62 vCPU-hours."]}}